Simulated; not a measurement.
{"step": "MoBr4* + SiCl3* → MoBr3* + SiBrCl3*", "face": "tetragonal MoSi₂(110)", "about": "Part of a network of reactions for the thermal atomic layer deposition of MoSi2 on itself. The slab was cut from the crystal at rev-vdW-DF2's lattice (a = 3.215, c = 7.867 Å), and is 6.8 Å thick, with its lowest 50% of atoms held and Mo and Si outermost. In rev-vdW-DF2 its surface energy is 8% above that of the lowest face that was tried, (112), at chemical potentials midway between those of the film's equilibria with its two neighbouring solids. In rev-vdW-DF2's tests of this slab with Cl, CO and an adatom, a finer k-mesh than the energies' moved an energy of adsorption by up to 0.005 eV (0.2%), a wider cell (where the site was the same) by 0.007 eV (0.3%), and more held layers by 0.04 eV (2.1%), where the percentages are of those energies' mean size. The film is taken to be this form of the crystal, though it may grow in another, or be amorphous.", "method": "Plane-wave PAW DFT in our DFT code. rev-vdW-DF2 made the structures and vibrations, from starts that learned potentials proposed, and r²SCAN+rVV10, optB88-vdW and RPBE are single points on those structures. optB88-vdW is close kin to rev-vdW-DF2, so their agreement shows little, and RPBE has no dispersion, so it binds large fragments too weakly. A star marks what is adsorbed. Each fragment is alone in its cell on a clean face, where a film that grows is crowded and rough. Energies are electronic, with no zero-point energy unless they say so. The slab is Mo28Si56, with its lowest 42 atoms held, in a cell of 1.25 nm² by 25 Å, with a dipole correction. Its k-mesh is 2×2 shifted for structures and 3×3 for energies, which are extrapolated from a Gaussian smearing of 0.2 eV. Each energy had a search for lower electronic states. rev-vdW-DF2's also tested for a magnet, and the other methods have spin only where it found one. Wavenumbers are with the slab held still, so by the reduced mass the stretch of a bond to one of its atoms is too low, by up to about half where that atom is much the lighter. Reactants and products are each at their lowest found, and apart, from runs that aren't among those timed here. For a metal complex that any cycle doses, a whole silane, H2, O2, O3 and N2O, that is only among the forms in which it lands from the gas. Atoms count as bonded within 1.22 times the sum of their covalent radii plus 0.1 Å, and hollows of different stacking aren't told apart.", "search": "The learned potential PET-MAD began 18 scans and 40 guesses with the bonds half made, and refined the lowest, which it also tried at 24 other places. Another learned potential climbed from 32 copies of the lowest tops. DFT tried 2 of the lowest paths, and a lower one may exist. Moves between sites and conformers are taken to be faster than the step. One calculator jumped between all these structures, which is the likely cause of any warning on its trajectory's energy.", "known_errors": ["Against 15 barriers of small molecules on Ru, Rh, Ir and NiAl, derived from measurements (three are those of functionals that match molecular beams, one of them RPBE), the mean absolute error was 0.41 eV (46% of the mean size) in rev-vdW-DF2, 0.50 (55%) in r²SCAN+rVV10, 0.35 (39%) in optB88-vdW and 0.16 (18%) in RPBE. On average rev-vdW-DF2 put the 7 from the gas 0.56 eV (77%) too low, the 5 splittings on the surface 0.29 eV (31%) too low and the 3 recombinations 0.28 eV (22%) too high. In rev-vdW-DF2, 29 differences between them of over 0.2 eV (0.87 on average) were 58% off, and 86% had the right sign. So rev-vdW-DF2 missed our pass mark (0.2 eV and 25%, with differences under 50% off and 85% right in sign). RPBE met it. Trends between faces are barely tested. No measured case had a halogen, a precursor or a large ligand, or was on Mo or a silicide.", "In all 26 whole reactions that were checked against tabulated enthalpies (of metal halides, carbonyls and RuO₄), all four methods put the way from the gaseous precursor to the film too far uphill, by a mean 1.6 to 1.9 eV a molecule (47% to 57% of the mean size). Their spread doesn't show this error, and how it's shared among the steps is unknown.", "A random 162 steps were searched again on PET-MAD alone, about three times as hard and from another seed. In rev-vdW-DF2 its top was over 0.1 eV lower (about 14% of a typical barrier) in 24, and that much higher in 11. Only 10 of the lower ones were converged saddles that lead to the products, and those were at most 0.5 eV lower.", "As a test of the program alone, VASP made r²SCAN+rVV10 single points on the same structures for 1099 steps of smaller fragments without spin. Its barriers differed from our DFT code's by a mean 0.004 eV (0.6% of their mean size), and by at most 0.03."], "outcome": "The top is a saddle that was converged on DFT's forces, with a negative curvature along its mode. DFT relaxations from its two sides gave the structures before and after it. Those could stop at 0.05 eV/Å, so either may be a shelf and no true minimum.", "top_above_the_reactants_eV": {"r²SCAN+rVV10": 1.41, "optB88-vdW": 1.32, "RPBE": 1.29}, "reaction_energy_eV": {"rev-vdW-DF2": 0.81, "r²SCAN+rVV10": 1.01, "optB88-vdW": 0.75, "RPBE": 0.68, "range": "0.33 eV, 41% of their mean size (0.26 eV without RPBE)", "signs": "agree"}, "rates": {"about": "By transition-state theory, at kT/h over the highest in free energy of the top and the two sides, with no tunnelling, diffusion or count of equivalent paths. Where two fragments meet, a constant is per site, and is to be multiplied by both coverages. The adsorbate's atoms vibrate harmonically on a rigid slab, with imaginary modes and those under 50 cm⁻¹ raised to that, which understates the entropy of what is loosely bound.", "°C": [200, 300, 400], "forward": {"rev-vdW-DF2_zero_point_change_to_the_top_eV": 0.0, "rev-vdW-DF2_prefactor_over_the_top_at_300_°C_per_s": "4.2e+12", "log10_rate_constant_per_s": {"rev-vdW-DF2": [-2.9, -0.2, 1.7], "r²SCAN+rVV10": [-2.4, 0.2, 2.1], "optB88-vdW": [-1.5, 1.0, 2.7], "RPBE": [-1.1, 1.3, 3.0], "range": [1.8, 1.5, 1.3], "range_without_RPBE": [1.4, 1.2, 1.0]}}, "backward": {"rev-vdW-DF2_zero_point_change_to_the_top_eV": 0.01, "rev-vdW-DF2_prefactor_over_the_top_at_300_°C_per_s": "1.2e+12", "log10_rate_constant_per_s": {"rev-vdW-DF2": [5.3, 6.4, 7.3], "r²SCAN+rVV10": [7.8, 8.6, 9.1], "optB88-vdW": [5.9, 7.0, 7.8], "RPBE": [5.6, 6.7, 7.5], "range": [2.5, 2.2, 1.8], "range_without_RPBE": [2.5, 2.2, 1.8]}}}, "in_rev-vdW-DF2": {"apart": {"MoBr4*": "Mo to 2 Mo and 2 Si; Br to 1 Mo (×2); Br to 1 Mo and 1 Si (×2)", "SiCl3*": "Cl to 1 Mo (×2); Si to 1 Mo and 1 Si", "MoBr3*": "Mo to 3 Mo and 4 Si; Br to 1 Mo (×3)", "SiBrCl3*": "Si to 1 Si; Cl to 1 Mo (×2); Br to 1 Mo"}, "along_the_path": {"before": {"eV_against_the_top_on_the_structures_mesh": -0.27, "parting_Mo1–Br4_Å": 2.62, "forming_Br4–Si7_Å": 3.87, "bonded": "Mo to 2 Mo and 2 Si; Br to 1 Mo (×2); Br to 1 Mo and 1 Si; Cl to 1 Mo (×2); Si to 1 Si"}, "top": {"eV_against_the_top_on_the_structures_mesh": 0.0, "parting_Mo1–Br4_Å": 3.5, "forming_Br4–Si7_Å": 3.13, "bonded": "Mo to 2 Mo and 2 Si; Br to 1 Mo (×3); Cl to 1 Mo (×2); Si to 1 Si"}, "after": {"eV_against_the_top_on_the_structures_mesh": -0.15, "parting_Mo1–Br4_Å": 4.47, "forming_Br4–Si7_Å": 2.56, "bonded": "Mo to 2 Mo and 2 Si; Br to 1 Mo (×3); Cl to 1 Mo (×2); Si to 1 Si"}}, "at_the_top": {"bonds_to_the_slab_Å": {"Mo1–Si(s)": [2.42, 2.55], "Mo1–Mo(s)": [3.13, 3.13], "Br2–Mo(s)": [2.61], "Br3–Mo(s)": [2.6], "Br4–Mo(s)": [2.64], "Cl6–Mo(s)": [2.6], "Si7–Si(s)": [2.46], "Cl8–Mo(s)": [2.63]}, "own_bonds_Å": {"Mo1–Br2": 2.57, "Mo1–Br3": 2.57, "Mo1–Br5": 2.5, "Cl6–Si7": 2.24, "Si7–Cl8": 2.23, "Si7–Cl9": 2.07}, "bader_charge_e": -1.35, "bader_charges_e": {"Mo1": 0.84, "Br2": -0.43, "Br3": -0.43, "Br4": -0.48, "Br5": -0.46, "Cl6": -0.66, "Si7": 1.63, "Cl8": -0.66, "Cl9": -0.69}, "work_function_eV": {"clean": 4.45, "with_it": 5.44}, "d_band_centre_of_the_bonded_atoms_when_clean_eV": -0.11, "moment_of_the_cell_μB": 1.69, "largest_move_of_a_slab_atom_Å": 0.21, "wavenumbers_cm-1": "39i 28 31 41 48 57 63 66 68 90 90 110 135 146 147 151 155 157 174 180 204 220 233 266 319 356 523"}}, "run_times": ["a search for a fragment's poses with the learned potential PET-MAD (89 atoms): 1,080 s on 16 vCPUs (AMD EPYC).", "a search for a step's saddles with the learned potential PET-MAD (93 atoms): 1,960 s on 16 vCPUs (AMD EPYC).", "rev-vdW-DF2 search for a saddle and its ends in our DFT code, with the learned potential PET-MAD choosing the steps (93 atoms): 6,188 s on 16 vCPUs (AMD EPYC).", "rev-vdW-DF2 relaxation of a slab in our DFT code (84 atoms): 23 s on 16 vCPUs (AMD EPYC).", "rev-vdW-DF2 single point on a slab in our DFT code, with a search for lower electronic states, 3 runs (84 to 93 atoms): 23 to 435 s each on 16 vCPUs (AMD EPYC, Intel Xeon).", "r²SCAN+rVV10 single point on a slab in our DFT code, with a search for lower electronic states, 2 runs (84 to 93 atoms): 89 to 577 s each on 16 vCPUs (AMD EPYC, Intel Xeon).", "optB88-vdW single point on a slab in our DFT code, with a search for lower electronic states, 2 runs (84 to 93 atoms): 34 to 157 s each on 16 vCPUs (AMD EPYC).", "RPBE single point on a slab in our DFT code, with a search for lower electronic states, 2 runs (84 to 93 atoms): 37 to 460 s each on 16 vCPUs (AMD EPYC, Intel Xeon).", "searches for saddles and their ends with a learned potential, and not DFT (93 atoms): 35 s on one shared H100.", "rev-vdW-DF2 force constants of an adsorbate by finite differences in our DFT code, 2 runs (93 atoms): 908 to 2,073 s each on 16 vCPUs (AMD EPYC, Intel Xeon)."]}